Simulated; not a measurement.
{"formula": "Ca3Mg2Ag", "space_group": "Cmmm", "property": "plasma frequency and Fermi velocity", "method": {"name": "r²SCAN", "program": "The DFT code and BoltzTraP2 26.3.1", "known_error": "In our tests on 28 metals, its plasma frequencies missed the measured ones by 13% in the median and were mostly too high, most of all in the magnets Fe and FeSn, at 1.7 and 2.6 times the measured."}, "notes": ["The sums over the Fermi surface are at 300 K, without spin–orbit coupling. The plasma frequency is Drude's, unscreened. All electrons are taken to have one mean free path λ, which isn't calculated. Correlations that make electrons heavier are left out."], "caution": "Some of these results are doubtful; see the notes after them.", "structure": {"cell": {"a": 5.4, "b": 16.285, "c": 7.922}, "sites": [["Ca", "4k", 0, 0, 0.2594], ["Ca", "8n", 0, 0.3278, 0.2705], ["Mg", "2b", 0.5, 0, 0], ["Mg", "2c", 0.5, 0, 0.5], ["Mg", "4i", 0, 0.1664, 0], ["Ag", "4j", 0, 0.1546, 0.5]], "relaxed_in": "r²SCAN", "starting_structure": "a calculated one from the Alexandria database"}, "values": {"plasma_frequency_eV": 4.76, "rms_fermi_velocity_1e5_m_per_s": 5.63, "resistivity_times_mean_free_path_1e-16_ohm_m2": 13.2, "lowest_plasma_frequency_eV": 4.39, "highest_plasma_frequency_eV": 4.95, "resistivity_times_mean_free_path_along_best_axis_1e-16_ohm_m2": 12.4, "resistivity_times_mean_free_path_along_worst_axis_1e-16_ohm_m2": 15.1}, "ground_state": {"method": "r²SCAN", "program": "dft", "energy_above_hull_meV_per_atom": 54, "magnetic_order": "none"}, "notes_on_the_results": {"notes": ["The plasma frequency is 4.95 eV along c, 4.94 along a and 4.39 along b, with a root mean square of 4.76. On their own k-mesh, these sums have 0.80 states per eV and atom at the Fermi level.", "The resistivity times λ is 12.4 × 10⁻¹⁶ Ω m² along c, 12.4 along a and 15.1 along b, with a harmonic mean of 13.2.", "A check of the slopes at some points suggests that the interpolation makes the plasma frequency about 3% too low.", "The remaining notes are on the crystal's structure and ground state.", "Another structure of this formula, one from Alexandria in space group P4/mmm, lies 8 meV per atom below the crystal."]}, "run_times": {"this_property": ["r²SCAN single point with band energies, 26 runs (12 atoms, 144 k-points): from 10 s (bands at 116 k-points) to 2.1 min (bands at 1,251 k-points) on 16 vCPUs, summing to 17 min.", "BoltzTraP2, band interpolation and Boltzmann transport, 5 runs (12 atoms, 10 bands): from 4 s (45 irreducible k-points) to 19 s (1,785 irreducible k-points) on 4 vCPUs (AMD EPYC), summing to 41 s.", "BoltzTraP2, band interpolation and Boltzmann transport, 2 runs (12 atoms, 10 bands): 87 s (5,004 irreducible k-points) and 11 min (13,617 irreducible k-points) on 32 vCPUs.", "Together these used 11 vCPU-hours."]}}